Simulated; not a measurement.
{"formula": "GaAs", "space_group": "F-43m", "property": "a dopant's or impurity's charge states, levels and formation energy", "of": {"defect": "interstitial Mo"}, "series": ["Guests between the atoms in GaAs (F-43m)", "Mo between the atoms in different crystals"], "results": {"r²SCAN": {"method": {"name": "r²SCAN supercell at one k-point, searched from several starting structures in PBEsol, corrected for its size, and set against HSE06's band edges, with the energies of the states that are stable or nearly so from a larger supercell of 128 atoms at four k-points", "program": "VASP 6.6.1 for the supercells and the alignment of the band edges, and our DFT code for the host's permittivities, gap in HSE06 and competing phases, with our own scripts for the search, the relaxations and the size correction", "known_error": "As it's run here, against 10 measured levels of interstitials (all in Si or Ge), this method was 0.08 eV off on average, or 7% of the gap (18% at worst), where guessing mid-gap is 27% off. Any that it didn't find in the gap (2) count as at its edge. That passed our mark. As it's run here, against 33 measured levels of 4d and 5d metals on a site (21 in Si or Ge), this method was 0.18 eV off on average, or 14% of the gap (35% at worst), and mostly too high, where guessing mid-gap is 26% off. Any that it didn't find in the gap (5) count as at its edge. That passed our mark. The tests of the method as it's run here weren't blind: the calculation, and our rules for which values count, were refined after results on those cases had been seen, though nothing was fitted to them. Formation energies were checked only for 8 interstitial 3d metals in Si, and were 0.43 eV (16%) from measured ones on average, and mostly too low.", "formation_energies": "They are VASP's, all lowered by 0.03 eV, which is our DFT code's difference from it on single points at a charge of +1, each with its own elements. That is because VASP's PAW files here are lighter."}, "values": {"host_band_gap_in_HSE06_eV": 1.36, "stable_charges": [2, 1, 0], "transition_levels": [{"charges": "+2/+1", "above_valence_band_eV": 0.33, "below_conduction_band_eV": 1.03}, {"charges": "+1/0", "above_valence_band_eV": 0.76, "below_conduction_band_eV": 0.59}], "formation_energy_with_fermi_level_at_valence_band_top_eV": {"+3": 2.87, "+2": 2.8, "+1": 3.13, "0": 3.89, "-1": 6.12}, "formation_energy_with_fermi_level_in_mid_gap_eV": 3.81, "growth_for_these_energies": {"favours_the_defect": "most", "chemical_potentials_from_elements_at_0_K_eV": {"Mo": -0.13}, "in_equilibrium_with": ["solid Mo₃Ga from the Materials Project", "solid Mo₅As₄ from the Materials Project"]}, "unpaired_electrons": {"+2": 2, "+1": 1, "0": 0}, "capture_of_a_carrier": {"check_of_the_relaxation_energy": {"method": "r²SCAN in VASP, on its own structures, corrected for each cell's size", "in_the_first_supercell_at_one_k_point_eV": 0.17, "in_128_atoms_with_four_k_points_eV": 0.15}, "charge_before": 0, "captures": "hole", "zero_phonon_line_eV": 0.76, "relaxation_energy_eV": 0.17, "mean_phonon_energy_meV": 21, "huang_rhys_factor": 8.2, "classical_barrier_to_nonradiative_capture_eV": 0.51, "emission_peak_if_radiative_eV": 0.59, "emission_width_at_300_K_eV": 0.23}}, "bader_charges": {"method": "Bader's partition of r²SCAN's density in our DFT code, on VASP's structures and spins, in units of e. They are usually much smaller than formal charges.", "by_the_cell's_charge": {"+2": {"guest": 0.7, "nearest_neighbours": [{"element": "Ga", "count": 4, "mean_charge": 0.7, "in_the_perfect_crystal": 0.77}, {"element": "As", "count": 6, "mean_charge": -0.77, "in_the_perfect_crystal": -0.77}]}, "+1": {"guest": 0.54, "nearest_neighbours": [{"element": "Ga", "count": 4, "mean_charge": 0.69, "in_the_perfect_crystal": 0.77}, {"element": "As", "count": 6, "mean_charge": -0.79, "in_the_perfect_crystal": -0.77}]}, "0": {"guest": 0.38, "nearest_neighbours": [{"element": "Ga", "count": 4, "mean_charge": 0.69, "in_the_perfect_crystal": 0.77}, {"element": "As", "count": 6, "mean_charge": -0.81, "in_the_perfect_crystal": -0.77}]}}}, "second_code": {"method": "Our DFT code repeated the stable states in r²SCAN as single points on VASP's structures and spins, with its own PAW files and its own energies of the elements. It then searched each for a lower electronic state, with the spin free and the atoms held. The structures, the band edges, any change in a larger supercell and any hydrogen-like estimate are taken from the first calculation, so those aren't checked.", "levels_above_valence_band": {"(+2/+1)": {"VASP_eV": 0.33, "dft_eV": 0.34, "difference_as_percent_of_the_gap": 1.1}, "(+1/0)": {"VASP_eV": 0.76, "dft_eV": 0.78, "difference_as_percent_of_the_gap": 1.0}}, "formation_energy_from_the_elements_in_mid_gap": {"VASP_eV": 3.71, "dft_eV": 3.67, "difference_as_percent": -0.9}, "search_by_charge": {"+2": "It found no state more than 0.05 eV lower.", "+1": "It found no state more than 0.05 eV lower.", "0": "It found no state more than 0.05 eV lower."}}, "g0w0": {"method": "Our DFT code ran G₀W₀ from r²SCAN, without spin–orbit coupling, on the host's own cell, with a k-mesh of 4×4×4, and on the defect's closed shells, with the supercell's 54 sites and one k-point. A closed shell's quasiparticle gives the level with the atoms held, and our own code corrects that for the cell's size, taking its charge as a point. VASP's energy of the relaxation that follows is added where an electron leaves, and subtracted where one arrives. A level that takes several electrons at once is the mean of its steps. These levels weren't converged in the cell's size or checked against measurements, and a d or f level can depend strongly on the functional from which G₀W₀ starts.", "host's_gap_eV": 1.41, "levels": {"(+1/0)": {"r²SCAN's_level_as_percent_of_HSE06's_gap": 56, "G₀W₀'s_level_above_its_valence_band_eV": 0.82, "as_percent_of_its_gap": 58, "steps": [{"from_charge": 0, "to_charge": 1, "G₀W₀'s_level_with_the_atoms_held_eV": 0.71, "r²SCAN's_relaxation_energy_eV": 0.17, "change_in_a_larger_supercell_eV": -0.06}]}}}}, "HSE06": {"method": {"name": "HSE06 supercell at one k-point, with the atoms relaxed from where r²SCAN left them after a search in PBEsol, and corrected for its size, with r²SCAN's changes of energy in a larger supercell of 128 atoms at four k-points", "program": "Our DFT code, after the semilocal runs in VASP 6.6.1, with our own scripts for the search, the relaxations and the size correction", "known_error": "As it's run here, against 9 measured levels of interstitials (all in Si or Ge), this method was 0.13 eV off on average, or 12% of the gap (28% at worst), where guessing mid-gap is 26% off. Any that it didn't find in the gap (2) count as at its edge. That missed our pass mark, since it lacked over a fifth of the levels. It gave no value for 1 more. As it's run here, against 33 measured levels of 4d and 5d metals on a site (21 in Si or Ge), this method was 0.12 eV off on average, or 10% of the gap (32% at worst), and mostly too high, where guessing mid-gap is 26% off. Any that it didn't find in the gap (6) count as at its edge. That passed our mark. The tests of the method as it's run here weren't blind: the calculation, and our rules for which values count, were refined after results on those cases had been seen, though nothing was fitted to them."}, "values": {"host_band_gap_eV": 1.36, "stable_charges": [2, 1, 0], "transition_levels": [{"charges": "+2/+1", "above_valence_band_eV": 0.36, "below_conduction_band_eV": 1.0}, {"charges": "+1/0", "above_valence_band_eV": 0.83, "below_conduction_band_eV": 0.53}], "capture_of_a_carrier": {"check_of_the_relaxation_energy": {"method": "r²SCAN in VASP, on its own structures, corrected for each cell's size", "in_the_first_supercell_at_one_k_point_eV": 0.17, "in_128_atoms_with_four_k_points_eV": 0.15}, "charge_before": 0, "captures": "hole", "zero_phonon_line_eV": 0.83, "relaxation_energy_eV": 0.17, "mean_phonon_energy_meV": 25, "huang_rhys_factor": 7.1, "classical_barrier_to_nonradiative_capture_eV": 0.61, "emission_peak_if_radiative_eV": 0.65, "emission_width_at_300_K_eV": 0.23}}}, "DD-RSH-CAM": {"method": {"name": "DD-RSH-CAM supercell at one k-point, with the atoms relaxed from where r²SCAN left them after a search in PBEsol, and corrected for its size, with r²SCAN's changes of energy in a larger supercell of 128 atoms at four k-points", "program": "Our DFT code, after the semilocal runs in VASP 6.6.1, with our own scripts for the search, the relaxations and the size correction", "known_error": "As it's run here, against 9 measured levels of interstitials (all in Si or Ge), this method was 0.23 eV off on average, or 20% of the gap (54% at worst), and mostly too high, where guessing mid-gap is 26% off. Any that it didn't find in the gap (2) count as at its edge. That missed our pass mark, since it lacked over a fifth of the levels. It gave no value for 1 more. As it's run here, against 31 measured levels of 4d and 5d metals on a site (21 in Si or Ge), this method was 0.17 eV off on average, or 13% of the gap (32% at worst), and mostly too high, where guessing mid-gap is 25% off. Any that it didn't find in the gap (6) count as at its edge. That passed our mark. It gave no value for 2 more. The tests of the method as it's run here weren't blind: the calculation, and our rules for which values count, were refined after results on those cases had been seen, though nothing was fitted to them."}, "values": {"host_band_gap_eV": 1.57, "stable_charges": [2, 1, 0], "transition_levels": [{"charges": "+2/+1", "above_valence_band_eV": 0.41, "below_conduction_band_eV": 1.16}, {"charges": "+1/0", "above_valence_band_eV": 0.86, "below_conduction_band_eV": 0.71}], "capture_of_a_carrier": {"check_of_the_relaxation_energy": {"method": "r²SCAN in VASP, on its own structures, corrected for each cell's size", "in_the_first_supercell_at_one_k_point_eV": 0.17, "in_128_atoms_with_four_k_points_eV": 0.15}, "charge_before": 0, "captures": "hole", "zero_phonon_line_eV": 0.86, "relaxation_energy_eV": 0.18, "mean_phonon_energy_meV": 25, "huang_rhys_factor": 7.0, "classical_barrier_to_nonradiative_capture_eV": 0.66, "emission_peak_if_radiative_eV": 0.68, "emission_width_at_300_K_eV": 0.23}}}}, "agreement": "The functionals r²SCAN, HSE06 and DD-RSH-CAM agree that this defect can turn positive (a donor level), and that it is stable at a charge of +2, +1 and 0. A level counts here however deep it is, and needn't dope the crystal. Of the levels that can be compared, (+1/0) differs most: r²SCAN, HSE06 and DD-RSH-CAM put it 56%, 61% and 55% of the way up their gaps, and differ by 6% of the gap. These results aren't independent: the hybrids start from r²SCAN's structures and spins, or from each other's, and try no other charge, and r²SCAN takes HSE06's band edges.", "formation_energy_from_the_elements_in_mid_gap": {"about": "The guest comes from its element at 0 K, and any atom that it replaces returns to its own, so no compound limits their chemical potentials. The Fermi level is in the middle of HSE06's gap, and each method has its own lowest charge there. The elements have r²SCAN's structures and magnetic orders in each method, but for weak moments and moves worth under 0.05 eV, and any change that r²SCAN found in a larger supercell is added in each. Unless it's noted otherwise, the r²SCAN and rev-vdW-DF2 values are VASP's, shifted by our DFT code's difference from it on single points in r²SCAN. The HSE06 value comes from the same code and supercells as its levels, with no dispersion forces. The rev-vdW-DF2 value comes from single points in VASP on r²SCAN's structures and spins, at each charge within 0.5 eV of the lowest in r²SCAN. HSE06's and rev-vdW-DF2's formation energies haven't been checked against measurements. HSE06's value rests on elemental Mo, and a hybrid is poorly suited to a metal with partly filled d bands.", "r²SCAN": {"program": "VASP, shifted towards our DFT code", "charge": 1, "energy_eV": 3.67}, "HSE06": {"program": "our DFT code", "charge": 1, "energy_eV": 3.53, "by_charge_with_fermi_level_at_valence_band_top_eV": {"+2": 2.5, "+1": 2.85, "0": 3.68}}, "rev-vdW-DF2": {"program": "VASP, shifted towards our DFT code", "charge": 1, "energy_eV": 3.73}, "agreement": {"on_the_sign": "they agree", "spread_eV": 0.2, "spread_as_percent_of_the_mean_size": 5}}, "explaining_quantities": {"about": "These are for the first supercell, and the charges that came out stable, except those whose energy is only an estimate. Each functional relaxes from the last one's structure, and stops once it's predicted to gain under 8 meV more (16 in r²SCAN, after its first step), so distances may be a few hundredths of an Å off its own minimum, or still the last one's. One k-point can split bonds that should be equal, by as much as 6% for a soft centre in a narrow gap, and so a splitting of that size doesn't show a real distortion. A guest's move off its site may be false too. Orbitals are Kohn–Sham ones at the supercell's one k-point, which misses the band edges, and count from that functional's own valence-band top with no correction for the cell's charge, so they aren't transition levels. The nearest atoms needn't all be bonded.", "host_band_edges_on_r²SCAN's_structure_with_the_mean_potentials_aligned": {"r²SCAN": {"valence_band_top_eV": 0.0, "conduction_band_bottom_eV": 0.93}, "HSE06": {"valence_band_top_eV": -0.17, "conduction_band_bottom_eV": 1.19}}, "host_static_permittivity_in_r²SCAN_principal_values": [13.6, 13.6, 13.6], "r²SCAN": {"moments_and_shares": "within VASP's atomic spheres", "by_charge": {"+2": {"nearest_atoms_Å": {"Ga": [2.56, 2.62, 2.67, 2.67], "As": [2.81, 2.81, 2.81, 2.85, 2.86, 2.91]}, "largest_move_of_a_host_atom_Å": 0.21, "the_cell's_moment_μB": 2, "moment_on_the_guest_μB": 1.42, "highest_filled_orbital": {"eV": 0.06, "percent_on_the_guest": 62}, "lowest_empty_orbital": {"eV": 0.66, "percent_on_the_guest": 63}}, "+1": {"nearest_atoms_Å": {"Ga": [2.52, 2.52, 2.67, 2.68], "As": [2.79, 2.85, 2.86, 2.86, 2.86, 2.89]}, "largest_move_of_a_host_atom_Å": 0.21, "the_cell's_moment_μB": 1, "moment_on_the_guest_μB": 0.73, "highest_filled_orbital": {"eV": 0.34, "percent_on_the_guest": 59}, "lowest_empty_orbital": {"eV": 0.98, "percent_on_the_guest": 64}}, "0": {"nearest_atoms_Å": {"Ga": [2.52, 2.53, 2.59, 2.59], "As": [2.85, 2.85, 2.86, 2.86, 2.87, 2.9]}, "largest_move_of_a_host_atom_Å": 0.11, "the_cell's_moment_μB": 0, "highest_filled_orbital": {"eV": 0.59, "percent_on_the_guest": 60}, "lowest_empty_orbital": {"eV": 1.74, "percent_on_the_guest": 23}}}}, "HSE06": {"moments_and_shares": "Hirshfeld's and Voronoi's, in our DFT code", "by_charge": {"+2": {"nearest_atoms_Å": {"Ga": [2.57, 2.64, 2.69, 2.69], "As": [2.78, 2.78, 2.79, 2.82, 2.83, 2.88]}, "largest_move_of_a_host_atom_Å": 0.23, "the_cell's_moment_μB": 2, "moment_on_the_guest_μB": 1.43, "highest_filled_orbital": {"eV": -0.12, "percent_on_the_guest": 44}, "lowest_empty_orbital": {"eV": 1.17, "percent_on_the_guest": 43}}, "+1": {"nearest_atoms_Å": {"Ga": [2.53, 2.53, 2.69, 2.69], "As": [2.78, 2.83, 2.83, 2.83, 2.83, 2.85]}, "largest_move_of_a_host_atom_Å": 0.23, "the_cell's_moment_μB": 1, "moment_on_the_guest_μB": 0.73, "highest_filled_orbital": {"eV": 0.23, "percent_on_the_guest": 41}, "lowest_empty_orbital": {"eV": 1.52, "percent_on_the_guest": 43}}, "0": {"nearest_atoms_Å": {"Ga": [2.52, 2.54, 2.6, 2.6], "As": [2.83, 2.84, 2.84, 2.84, 2.85, 2.88]}, "largest_move_of_a_host_atom_Å": 0.13, "the_cell's_moment_μB": 0, "highest_filled_orbital": {"eV": 0.51, "percent_on_the_guest": 43}, "lowest_empty_orbital": {"eV": 2.2, "percent_on_the_guest": 10}}}}, "DD-RSH-CAM": {"moments_and_shares": "Hirshfeld's and Voronoi's, in our DFT code", "by_charge": {"+2": {"nearest_atoms_Å": {"Ga": [2.57, 2.65, 2.69, 2.7], "As": [2.78, 2.78, 2.79, 2.82, 2.83, 2.87]}, "largest_move_of_a_host_atom_Å": 0.23, "the_cell's_moment_μB": 2, "moment_on_the_guest_μB": 1.49, "highest_filled_orbital": {"eV": -0.1, "percent_on_the_guest": 44}, "lowest_empty_orbital": {"eV": 1.26, "percent_on_the_guest": 41}}, "+1": {"nearest_atoms_Å": {"Ga": [2.53, 2.54, 2.69, 2.69], "As": [2.77, 2.83, 2.83, 2.83, 2.83, 2.85]}, "largest_move_of_a_host_atom_Å": 0.23, "the_cell's_moment_μB": 1, "moment_on_the_guest_μB": 0.76, "highest_filled_orbital": {"eV": 0.22, "percent_on_the_guest": 41}, "lowest_empty_orbital": {"eV": 1.59, "percent_on_the_guest": 41}}, "0": {"nearest_atoms_Å": {"Ga": [2.53, 2.54, 2.6, 2.6], "As": [2.82, 2.83, 2.83, 2.83, 2.84, 2.86]}, "largest_move_of_a_host_atom_Å": 0.13, "the_cell's_moment_μB": 0, "highest_filled_orbital": {"eV": 0.47, "percent_on_the_guest": 43}, "lowest_empty_orbital": {"eV": 2.29, "percent_on_the_guest": 10}}}}}, "structure": {"host": {"relaxed_in": "r²SCAN", "relaxed_by": "our DFT code", "cell": {"a": 5.668}, "sites": [["Ga", "4a", 0, 0, 0], ["As", "4c", 0.25, 0.25, 0.25]], "starting_structure": "a measured one from the Crystallography Open Database"}, "defect_in_r²SCAN": {"supercell_vectors_Å": [[-8.502, 0.0, 8.502], [0.0, 8.502, 8.502], [-8.502, 8.502, 0.0]], "the_16_nearest_atoms_from_the_guest_by_charge_Å": {"+2": [["Ga", -1.46, 1.52, -1.45], ["Ga", 1.48, 1.58, 1.48], ["Ga", -1.57, -1.53, 1.53], ["Ga", 1.53, -1.53, -1.56], ["As", -0.02, -0.02, 2.81], ["As", 2.81, -0.02, -0.02], ["As", 0.0, -2.81, 0.0], ["As", 0.03, -0.04, -2.85], ["As", -2.86, -0.03, 0.03], ["As", 0.01, 2.91, 0.01], ["Ga", 4.24, -1.44, 1.43], ["Ga", 1.43, -1.44, 4.24], ["Ga", 4.24, 1.44, -1.44], ["Ga", -1.45, 1.44, 4.24], ["Ga", 1.43, -4.25, 1.43], ["Ga", -1.44, -4.25, -1.44]], "+1": [["Ga", -1.45, 1.46, -1.45], ["Ga", 1.45, 1.47, 1.45], ["Ga", 1.56, -1.51, -1.56], ["Ga", -1.57, -1.51, 1.56], ["As", 0.0, -2.79, 0.0], ["As", -0.06, -0.05, 2.85], ["As", 0.06, -0.05, -2.85], ["As", 2.86, -0.04, -0.06], ["As", -2.86, -0.05, 0.05], ["As", 0.0, 2.89, 0.0], ["Ga", 1.42, -4.25, 1.42], ["Ga", -1.43, -4.25, -1.42], ["Ga", 1.41, -1.45, 4.25], ["Ga", 4.25, -1.45, 1.41], ["Ga", -4.25, -1.45, -1.42], ["Ga", -1.42, -1.45, -4.25]], "0": [["Ga", -1.45, 1.45, -1.46], ["Ga", 1.46, 1.45, 1.47], ["Ga", -1.48, -1.51, 1.48], ["Ga", 1.48, -1.51, -1.49], ["As", 0.01, 2.85, 0.01], ["As", -2.85, -0.02, 0.03], ["As", 2.86, -0.02, -0.03], ["As", 0.03, -0.03, -2.86], ["As", -0.02, -0.02, 2.87], ["As", 0.0, -2.9, 0.0], ["Ga", -1.42, 4.22, 1.43], ["Ga", 1.43, 4.22, -1.42], ["Ga", -4.24, 1.39, 1.44], ["Ga", 4.25, 1.39, -1.44], ["Ga", 1.45, 1.39, -4.24], ["Ga", -4.24, -1.46, -1.41]]}}}, "notes": {"on all the methods": ["Charges from +4 to −4 were calculated, in a supercell of 54 atoms whose images lie 12.0 Å apart. There, at one mean-value k-point, away from Γ, VASP relaxed 94 defect structures with PBEsol, and then, with r²SCAN, the best at each charge that the defect held. A relaxation stops, often at its first step in the second functional, once it is predicted to gain under 4 meV more in the first or 8 meV in the second (16 after its first step), and that gain is counted. One that runs out of steps may have up to 50 meV left. The size correction (after Kumagai and Oba) uses a static permittivity of 13.6. Of the structures in PBEsol, 48 began from random places, at charges of +3, +2, +1 and 0. Where PBEsol left other forms near the best there, the lowest few were relaxed in r²SCAN too. Last, five in PBEsol began from the best structure of a nearby charge. That stage found no clearly lower state that is counted.", "Only its likeliest places and some random ones were calculated, so a lower one may have been missed.", "A guest that takes a host atom's site, and leaves that atom between the others, can count as this defect too, but the search often misses such forms. The values aren't compared with those of the two as separate defects, which may cost less.", "Only the nearest neighbours are listed, so longer bonds may be left out.", "Every value leaves out spin–orbit coupling, which in r²SCAN narrows the host's gap by 0.11 eV (11%).", "The host was relaxed with its symmetry kept. On a coarser k-mesh that both codes took, VASP's gap with the supercell's PAW files differs from our DFT code's in HSE06 by −0.016 eV (−1.2%), and in DD-RSH-CAM by −0.075 eV (−4.7%). The conduction-band bottom is set by our DFT code's gap, so depths below it from VASP's cells would change by as much against VASP's own.", "DD-RSH-CAM's share of exact exchange comes from the electronic permittivity in r²SCAN, and wasn't made self-consistent. Fitted to the screening in the random-phase approximation on r²SCAN's bands, its inverse range is 1.20 Å⁻¹.", "The search can still miss a lower structure. In 91 settled defects of a random sample, twelve further random starting structures at each charge that they held lowered the least energy at some Fermi level by over 0.1 eV in 11, in r²SCAN's first supercell. The median of those falls was 0.4 eV (17% of the gap), and the largest 1.9 eV. Counting unstable charges too, 27 of 424 states fell by over 0.1 eV. This record's values include no such further random structures.", "To scale any error here, 0.1 eV is 7.4% of this crystal's gap in HSE06. The tests and other runs of ours that the methods' notes cite mostly used earlier builds of the programs."], "on r²SCAN": ["Aligned by the mean electrostatic potential, HSE06's valence-band top lies 0.17 eV below r²SCAN's, and its conduction-band bottom 0.25 eV above r²SCAN's, whose gap is 0.93 eV with the supercell's settings. Unless it is said below, a deep level stays put while those edges move, so its depth changes by that edge's shift.", "With r²SCAN, VASP also relaxed the states that are stable or nearly so in a larger supercell, of 128 atoms whose images lie 16.0 Å apart, and corrected them likewise. That changed their energies by −0.06 eV at +3, +0.05 eV at +2, +0.08 eV at +1 and +0.02 eV at 0. In that cell they and the perfect crystal were last relaxed with four k-points in place of one, which by itself changed their energies by up to 0.05 eV. The results include those changes, while the structures and the relaxation that follows a capture are the first cell's. Any other charge takes the change of the nearest one that was repeated. Counting from the valence-band top, the first cell alone gave (+2/+1) at 0.30 eV; (+1/0) at 0.82 eV.", "At a charge of +2, with two unpaired electrons and 82% of the atoms' spin on one Mo, it has 4 Ga at 2.56 to 2.67 Å and 6 As at 2.81 to 2.91 Å. At a charge of +1, with one unpaired electron and 80% of the atoms' spin on one Mo, it has 4 Ga at 2.52 to 2.68 Å and 6 As at 2.79 to 2.89 Å. At a charge of 0, it has 4 Ga at 2.52 to 2.59 Å and 6 As at 2.85 to 2.90 Å.", "From its element at 0 K, whatever else that would form, it costs 0.13 eV less.", "At a charge of 0 the defect can capture a hole from the valence-band top, which frees 0.76 eV. The atoms then move, by 2.2 amu^½ Å in mass-weighted distance, and give 0.17 eV to phonons, so the emission peaks at 0.59 eV. Of that relaxation, 0.04 eV is the correction for the cell's size, mostly for the ions' polarisation beyond it. The motion and its forces are only those within the cell. By the forces that set off that motion, the phonons' mean energy is 21 meV, and so the Huang–Rhys factor is 8.2. That makes the band 0.14 eV wide at half its height in the cold, and 0.23 eV at 300 K. The two states' parabolas cross 0.51 eV up, which is the classical barrier to capture without light. Any error in HSE06's gap passes into these energies. Stiff modes rule the phonons' mean energy, so the Huang–Rhys factor is a lower bound. This isn't the light of a transition within Mo's own d or f shells, which wasn't calculated. In our tests of an earlier version of this method in GaN, emission peaks were 0.15 to 0.9 eV too low, or 4 to 26% of its gap.", "Where Mo has a partly filled d or f shell, its levels are less sure, since r²SCAN misplaces such a shell.", "These numbers aren't settled, and are only for information. With the Fermi level at the valence-band top, the formation energy came out at 3.94 eV at a charge of +4.", "With the Fermi level at the valence-band top, the formation energy is 8.25 eV at a charge of −2, 10.40 eV at −3 and 12.82 eV at −4. By these runs those charges are never stable, and in a larger cell the defect may not keep them.", "At a charge of −1, where it isn't stable, the last carriers may be the band's own, which only so small a cell holds near the defect. The size correction reaches 1.7 eV in the first supercell, so the energy at a charge of +3 is less sure.", "The chemical potentials rest on energies at 0 K in r²SCAN, by our DFT code, of the elements, the host and any competing phases, each relaxed within its symmetry and searched for lower magnetic states in small cells. Those phases were picked from lists of known and predicted crystals by earlier calculations and learned potentials' estimates, so one may have been missed. Unmeasured cells that seem to be only the host with a little of the guest weren't counted."], "on HSE06": ["Our DFT code then relaxed the perfect cell and nine of the defect's structures in HSE06, on the same lattice. The perfect cell's atoms hardly moved. The valence-band top is the perfect cell's highest level, moved by HSE06's step from its k-point to the true top, and the gap of 1.4 eV is HSE06's by our DFT code.", "At each structure's end our DFT code searched for a lower electronic state, with the net spin free. The atoms were held in that search, so it can miss a state that is lower only once they have moved. For the states that count it found none more than 0.03 eV lower.", "With r²SCAN, VASP also relaxed the states that are stable or nearly so in a larger supercell, of 128 atoms whose images lie 16.0 Å apart, and corrected them likewise. That changed their energies by −0.06 eV at +3, +0.05 eV at +2, +0.08 eV at +1 and +0.02 eV at 0. In that cell they and the perfect crystal were last relaxed with four k-points in place of one, which by itself changed their energies by up to 0.05 eV. HSE06 wasn't run in that cell, and its energies at those charges are given the same changes. Any other charge takes the change of the nearest one that was repeated.", "As the Fermi level rises through the gap, the defect's charge goes from +2 to +1, then 0. (+2/+1) lies 0.36 eV above the valence-band top and 1.00 eV below the conduction-band bottom. (+1/0) lies 0.83 eV above the valence-band top and 0.53 eV below the conduction-band bottom. No negative state was found to be stable in the gap.", "Counting from the valence-band top, the study from r²SCAN's energies, in the same gap, has (+2/+1) at 0.33 eV; (+1/0) at 0.76 eV.", "At a charge of +2, with two unpaired electrons and 71% of the atoms' spin on one Mo, it has 4 Ga at 2.57 to 2.69 Å and 6 As at 2.78 to 2.88 Å. At a charge of +1, with one unpaired electron and 72% of the atoms' spin on one Mo, it has 4 Ga at 2.53 to 2.69 Å and 6 As at 2.78 to 2.85 Å. At a charge of 0, it has 4 Ga at 2.52 to 2.60 Å and 6 As at 2.83 to 2.88 Å.", "The defect's own relaxation in HSE06 gained 0.01 eV at +4, 0.02 eV at +3, 0.02 eV at +2, 0.01 eV at +1, 0.01 eV at 0, 0.01 eV at −1, 0.02 eV at −2, 0.02 eV at −3 and 0.03 eV at −4.", "At a charge of 0 the defect can capture a hole from the valence-band top, which frees 0.83 eV. The atoms then move, by 2.2 amu^½ Å in mass-weighted distance, and give 0.17 eV to phonons, so the emission peaks at 0.65 eV. Of that relaxation, 0.04 eV is the correction for the cell's size, mostly for the ions' polarisation beyond it. The motion and its forces are only those within the cell. By the forces that set off that motion, the phonons' mean energy is 25 meV, and so the Huang–Rhys factor is 7.1. That makes the band 0.15 eV wide at half its height in the cold, and 0.23 eV at 300 K. The two states' parabolas cross 0.61 eV up, which is the classical barrier to capture without light. Any error in HSE06's gap passes into these energies. Stiff modes rule the phonons' mean energy, so the Huang–Rhys factor is a lower bound. This isn't the light of a transition within Mo's own d or f shells, which wasn't calculated. This hybrid's light, as it's calculated here, wasn't checked against measurement.", "Where Mo has a partly filled d or f shell, its levels are less sure, since its starting structures and spins come from semilocal functionals, and a hybrid too can misplace such a shell."], "on DD-RSH-CAM": ["Our DFT code then relaxed the perfect cell and nine of the defect's structures in DD-RSH-CAM, on the same lattice. The perfect cell's atoms hardly moved. The valence-band top is the perfect cell's highest level, moved by DD-RSH-CAM's step from its k-point to the true top, and the gap of 1.6 eV is DD-RSH-CAM's by our DFT code. DD-RSH-CAM's share of exact exchange falls from 100% at short range to 9% at long range, which is the inverse of the crystal's electronic permittivity, and is half way between at 0.4 Å.", "At each structure's end our DFT code searched for a lower electronic state, with the net spin free. The atoms were held in that search, so it can miss a state that is lower only once they have moved. For the states that count it found none more than 0.03 eV lower.", "With r²SCAN, VASP also relaxed the states that are stable or nearly so in a larger supercell, of 128 atoms whose images lie 16.0 Å apart, and corrected them likewise. That changed their energies by −0.06 eV at +3, +0.05 eV at +2, +0.08 eV at +1 and +0.02 eV at 0. In that cell they and the perfect crystal were last relaxed with four k-points in place of one, which by itself changed their energies by up to 0.05 eV. DD-RSH-CAM wasn't run in that cell, and its energies at those charges are given the same changes. Any other charge takes the change of the nearest one that was repeated.", "As the Fermi level rises through the gap, the defect's charge goes from +2 to +1, then 0. (+2/+1) lies 0.41 eV above the valence-band top and 1.16 eV below the conduction-band bottom. (+1/0) lies 0.86 eV above the valence-band top and 0.71 eV below the conduction-band bottom. No negative state was found to be stable in the gap.", "Counting from the valence-band top, the study from r²SCAN's energies, in HSE06's gap of 1.4 eV, has (+2/+1) at 0.33 eV; (+1/0) at 0.76 eV. That puts (+2/+1) 1.03 eV and (+1/0) 0.59 eV below HSE06's conduction-band bottom.", "At a charge of +2, with two unpaired electrons and 74% of the atoms' spin on one Mo, it has 4 Ga at 2.57 to 2.70 Å and 6 As at 2.78 to 2.87 Å. At a charge of +1, with one unpaired electron and 74% of the atoms' spin on one Mo, it has 4 Ga at 2.53 to 2.69 Å and 6 As at 2.77 to 2.85 Å. At a charge of 0, it has 4 Ga at 2.53 to 2.60 Å and 6 As at 2.82 to 2.86 Å.", "The defect's own relaxation in DD-RSH-CAM gained 0.01 eV at +4, 0.03 eV at +3, 0.03 eV at +2, 0.03 eV at +1, 0.02 eV at 0, 0.02 eV at −1, 0.03 eV at −2, 0.03 eV at −3 and 0.06 eV at −4.", "At a charge of 0 the defect can capture a hole from the valence-band top, which frees 0.86 eV. The atoms then move, by 2.1 amu^½ Å in mass-weighted distance, and give 0.18 eV to phonons, so the emission peaks at 0.68 eV. Of that relaxation, 0.05 eV is the correction for the cell's size, mostly for the ions' polarisation beyond it. The motion and its forces are only those within the cell. By the forces that set off that motion, the phonons' mean energy is 25 meV, and so the Huang–Rhys factor is 7.0. That makes the band 0.16 eV wide at half its height in the cold, and 0.23 eV at 300 K. The two states' parabolas cross 0.66 eV up, which is the classical barrier to capture without light. Any error in DD-RSH-CAM's gap passes into these energies. Stiff modes rule the phonons' mean energy, so the Huang–Rhys factor is a lower bound. This isn't the light of a transition within Mo's own d or f shells, which wasn't calculated. This hybrid's light, as it's calculated here, wasn't checked against measurement.", "Where Mo has a partly filled d or f shell, its levels are less sure, since its starting structures and spins come from semilocal functionals, and a hybrid too can misplace such a shell."]}, "run_times": ["HSE06 single point, with a search for lower states, in our DFT code (54 atoms): 153 s on 8 vCPUs (AMD EPYC).", "HSE06 relaxation, with a search for lower states, in our DFT code (54 atoms): 97 s on 8 vCPUs (AMD EPYC).", "HSE06 band edges of the host in our DFT code (2 atoms): 4 s on 16 vCPUs (AMD EPYC).", "HSE06 relaxation, with a search for lower states, in our DFT code, 9 runs (55 atoms): 14 to 26 s each on one H200.", "DD-RSH-CAM single point, with a search for lower states, in our DFT code (54 atoms): 197 s on 8 vCPUs (AMD EPYC).", "DD-RSH-CAM relaxation, with a search for lower states, in our DFT code (54 atoms): 93 s on 8 vCPUs (AMD EPYC).", "DD-RSH-CAM band edges of the host in our DFT code (2 atoms): 6 s on 16 vCPUs (AMD EPYC).", "DD-RSH-CAM relaxation, with a search for lower states, in our DFT code, 9 runs (55 atoms): 27 to 50 s each on one H200.", "HSE06 single point, with a search for lower states, in our DFT code (55 atoms): 24 s on one H200.", "DD-RSH-CAM single point, with a search for lower states, in our DFT code (55 atoms): 40 s on one H200.", "HSE06 single point of a reference in our DFT code (1 atoms): 11 s on 8 vCPUs (AMD EPYC).", "r²SCAN single point, with a search for lower states, in our DFT code, 4 runs (54 to 55 atoms): 35 to 94 s each on 8 vCPUs (AMD EPYC).", "r²SCAN single point of a reference in our DFT code (1 atoms): 4 s on 8 vCPUs (AMD EPYC).", "G₀W₀ of the host in our DFT code (2 atoms): 6 s on 16 vCPUs (AMD EPYC).", "G₀W₀ of a doped supercell in our DFT code (55 atoms): 51 s on 16 vCPUs (AMD EPYC)."]}